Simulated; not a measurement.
{"material": "amorphous Ge₃₃Sb₁₇S₂₈Te₂₂", "family": "selector and phase-change alloys", "design": {"base": "Ge", "second": "S", "second_percent": 28, "third": "Sb", "third_percent": 17, "fourth": "Te", "fourth_percent": 22}, "nominal_atomic_percent": {"Ge": 33.0, "S": 28.0, "Sb": 17.0, "Te": 22.0}, "method": "One cell of this glass, which learned potentials quenched from the melt and DFT then relaxed. One cell's values scatter about the glass's. The melts were cooled under a load, which was chosen to bring six trial glasses near their measured densities. So fast a quench leaves more disorder than a real glass has, and the composition may really crystallise or unmix. VASP then calculated the cells in r²SCAN+rVV10 at one k-point, without spin. A cell counts as relaxed if no force is over 0.15 eV/Å. A learned potential proposes how the ions follow a strain or a field, and directions in which it slides are pinned. That can leave one cell's modulus a fifth too high. The moduli are Voigt's averages, an upper bound. Neighbours are counted within 0.4 Å of the sum of their covalent radii but not across four-membered rings, and their means are over the atoms. The mean bond length averages each kind of bond's median. The formation energy is from the elements' crystals and molecules, whose runs had their own cutoff and k-meshes, with no correction. The electrons' responses are plain r²SCAN's. The spectrum is of independent electrons on a finer mesh, with the empty bands raised by HSE06's shift. Tauc's line is fitted where α is 100,000 to 400,000 per cm. The index is at 1550 nm, from that spectrum alone. The index leaves out the defects' absorption, below the Tauc gap or under 0.25 eV in r²SCAN. A nearly gapless cell's index can be a fifth from the others'.", "check_against_measurements": {"summary": "Against measurements on chalcogenide films and glasses, this method's mean error, and its root-mean-square error in a change, were: density 3% low and 4% (32 cases, and 1 with no value); Young's modulus 14% low and 20% (32 cases); index 7% high and 11% (18 cases); dielectric constant κ 4% high and 24% (8 cases, and 2 with no value); Tauc gap 22% low and 29% (27 cases). Over amorphous materials of all sorts, they were 1% high and 2% for 50 bond lengths, and 1% high and 13% for 53 coordination numbers. Between like materials the Tauc gap did no better than predicting no change. There were too few cases to judge dielectric constant κ. No formation energy or thermal conductivity was compared.", "properties": {"density": {"bar": "met", "least_change_taken_as_resolved": "10%"}, "Young's modulus": {"bar": "missed, with an error in a change of 20%, against a bar of 13% and 44% for predicting no change", "least_change_taken_as_resolved": "22%"}, "refractive index": {"bar": "missed, with an error in a change of 11%, against a bar of 3.5% and 22% for predicting no change", "least_change_taken_as_resolved": "13%"}, "mean bond length": {"bar": "missed, with an error in a change of 2.7% among films, against a bar of 2% and 22% for predicting no change", "least_change_taken_as_resolved": "4%"}, "mean coordination number": {"bar": "missed, with an error in a change of 13% (15% among films), against a bar of 10% and 69% for predicting no change", "least_change_taken_as_resolved": "17%"}}, "failed": {"Tauc gap, between like materials": "an error in a change of 29%, against a bar of 9% and 24% for predicting no change"}}, "atoms_in_the_cell": {"Ge": 32, "S": 27, "Sb": 16, "Te": 21}, "density_g_per_cm3": 4.811, "youngs_modulus_gpa": 30.198, "mean_coordination": 2.917, "mean_bond_length_angstrom": 2.567, "formation_energy_ev_per_atom": -0.069, "bulk_modulus_gpa": 21.6, "shear_modulus_gpa": 11.917, "failures": [], "structure_from_the_learned_potential": {"cubic_cell_side_angstrom": 13.991, "positions_angstrom": {"Ge": [[0.107, 7.893, 9.072], [1.977, 0.839, 0.119], [13.568, 4.336, 11.408], [4.936, 12.784, 11.132], [11.024, 12.36, 3.558], [0.382, 8.33, 4.799], [3.655, 0.633, 12.269], [5.034, 8.683, 1.391], [8.594, 6.734, 11.193], [1.266, 11.27, 0.506], [8.11, 5.071, 13.957], [0.712, 10.066, 6.538], [9.598, 8.911, 7.476], [10.114, 6.636, 1.9], [12.002, 13.48, 13.973], [1.818, 5.111, 5.123], [7.141, 8.035, 7.526], [1.321, 6.027, 7.634], [0.945, 4.453, 1.426], [8.625, 10.594, 10.444], [5.479, 2.824, 4.725], [7.455, 12.891, 11.051], [7.645, 10.058, 3.816], [6.611, 11.233, 7.669], [11.615, 4.532, 13.577], [13.649, 1.306, 13.451], [2.403, 1.969, 3.583], [11.965, 9.217, 8.48], [11.789, 10.122, 2.415], [1.02, 1.731, 8.732], [10.925, 6.39, 4.542], [0.719, 13.443, 6.444]], "S": [[10.899, 6.78, 10.726], [8.588, 4.28, 11.831], [2.253, 7.235, 4.252], [13.025, 2.987, 0.873], [10.52, 2.795, 4.391], [6.342, 9.607, 6.018], [12.8, 11.379, 0.454], [1.577, 9.54, 8.505], [2.021, 11.74, 5.797], [5.556, 6.144, 12.551], [3.722, 4.048, 3.969], [2.683, 2.639, 1.31], [13.977, 9.713, 3.082], [1.718, 13.287, 1.674], [5.369, 2.68, 6.936], [12.612, 10.824, 6.926], [12.963, 6.829, 5.705], [0.386, 4.024, 3.687], [13.282, 1.982, 11.379], [1.868, 1.41, 6.59], [7.322, 3.888, 4.055], [9.75, 4.301, 1.335], [10.621, 13.254, 12.287], [9.755, 5.722, 6.424], [7.491, 5.001, 8.768], [8.961, 11.094, 8.117], [8.794, 7.2, 13.603]], "Sb": [[7.457, 1.1, 9.451], [7.555, 13.182, 1.438], [3.202, 6.902, 12.15], [8.435, 0.462, 12.985], [13.524, 13.426, 8.808], [6.101, 0.211, 6.961], [6.295, 9.978, 13.366], [5.561, 5.03, 0.804], [5.831, 5.666, 7.105], [11.549, 8.494, 12.334], [8.835, 3.477, 6.046], [12.425, 2.246, 5.803], [4.95, 12.229, 0.566], [6.315, 3.64, 10.713], [11.087, 0.243, 7.432], [3.312, 2.209, 10.115]], "Te": [[4.956, 0.533, 3.751], [3.436, 10.616, 11.309], [8.726, 12.5, 4.788], [11.575, 10.82, 10.502], [3.972, 13.522, 8.743], [10.09, 2.062, 9.315], [3.71, 5.838, 8.951], [12.633, 6.653, 0.901], [13.713, 4.071, 8.654], [13.219, 13.93, 4.299], [2.765, 7.378, 0.91], [6.472, 7.04, 2.751], [0.29, 8.2, 11.692], [10.64, 0.425, 1.947], [4.566, 10.747, 2.939], [10.103, 8.987, 4.849], [8.651, 10.614, 0.907], [6.079, 9.325, 9.583], [5.717, 1.998, 13.288], [1.299, 12.264, 11.909], [2.19, 4.186, 12.163]]}}, "structure_relaxed_by_dft": {"cubic_cell_side_angstrom": 13.922, "positions_angstrom": {"Ge": [[0.156, 7.908, 9.168], [1.976, 0.809, 0.07], [13.488, 4.316, 11.394], [4.955, 12.779, 11.082], [10.927, 12.229, 3.554], [0.422, 8.247, 4.825], [3.707, 0.725, 12.206], [5.008, 8.686, 1.366], [8.641, 6.838, 11.059], [1.328, 11.193, 0.477], [8.013, 5.116, 13.835], [0.762, 9.996, 6.536], [9.579, 8.787, 7.439], [10.021, 6.698, 1.908], [11.963, 13.363, 0.016], [1.851, 4.995, 5.181], [7.12, 7.992, 7.452], [1.278, 6.131, 7.611], [0.91, 4.412, 1.391], [8.551, 10.37, 10.418], [5.418, 2.745, 4.642], [7.463, 12.761, 10.982], [7.565, 10.088, 3.804], [6.523, 11.105, 7.555], [11.559, 4.521, 13.514], [13.581, 1.26, 13.354], [2.338, 1.978, 3.541], [11.961, 9.154, 8.444], [11.778, 9.962, 2.413], [0.97, 1.772, 8.702], [10.824, 6.33, 4.494], [0.705, 13.351, 6.449]], "S": [[10.967, 6.742, 10.746], [8.52, 4.338, 11.69], [2.29, 7.135, 4.301], [12.951, 2.924, 0.874], [10.513, 2.779, 4.311], [6.225, 9.468, 5.895], [12.764, 11.255, 0.449], [1.614, 9.573, 8.534], [2.062, 11.695, 5.784], [5.488, 6.12, 12.409], [3.724, 4.021, 3.869], [2.648, 2.619, 1.277], [0.045, 9.698, 3.149], [1.713, 13.213, 1.665], [5.256, 2.635, 6.873], [12.562, 10.735, 6.848], [12.814, 6.851, 5.73], [0.389, 4.001, 3.677], [13.11, 1.977, 11.309], [1.796, 1.434, 6.569], [7.28, 3.794, 3.983], [9.662, 4.356, 1.303], [10.58, 13.111, 12.242], [9.659, 5.634, 6.366], [7.46, 4.972, 8.713], [8.882, 10.937, 8.065], [8.693, 7.254, 13.489]], "Sb": [[7.404, 1.115, 9.503], [7.588, 13.15, 1.439], [3.087, 6.827, 11.973], [8.458, 0.477, 12.883], [13.468, 13.376, 8.86], [6.135, 0.277, 6.981], [6.314, 9.971, 13.325], [5.401, 5.084, 0.756], [5.839, 5.657, 7.027], [11.483, 8.499, 12.386], [8.785, 3.367, 5.946], [12.404, 2.208, 5.753], [4.957, 12.227, 0.572], [6.231, 3.736, 10.701], [11.055, 0.245, 7.455], [3.339, 2.196, 9.935]], "Te": [[4.889, 0.458, 3.696], [3.506, 10.569, 11.319], [8.696, 12.5, 4.88], [11.477, 10.75, 10.436], [3.926, 13.431, 8.675], [10.035, 2.072, 9.302], [3.715, 5.817, 8.87], [12.586, 6.651, 0.948], [13.591, 4.104, 8.613], [13.158, 13.78, 4.284], [2.813, 7.243, 0.874], [6.475, 7.047, 2.707], [0.315, 8.302, 11.815], [10.635, 0.434, 1.992], [4.415, 10.699, 2.916], [9.972, 8.952, 4.809], [8.736, 10.605, 0.859], [5.946, 9.238, 9.477], [5.737, 2.063, 13.292], [1.278, 12.142, 11.818], [2.201, 4.097, 12.084]]}}, "run_times": ["melt and quench on a learned NEP in LAMMPS, and an anneal on PET-MAD-S 1.6, 6 runs (96 to 104 atoms): 1,030 to 1,258 s each on 4 vCPUs (AMD EPYC).", "r²SCAN+rVV10 relaxation in VASP, 6 runs (96 to 104 atoms): 345 to 1,016 s each on 16 vCPUs (AMD EPYC, Intel Xeon).", "r²SCAN response to a field in VASP, 4 runs (96 to 104 atoms): 1,359 to 3,476 s each on 16 vCPUs (AMD EPYC, Intel Xeon).", "r²SCAN+rVV10 force constants in VASP, 4 runs (96 to 104 atoms): 681 to 1,175 s each on 16 vCPUs (AMD EPYC, Intel Xeon).", "r²SCAN+rVV10 elastic constants in VASP, 6 runs (96 to 104 atoms): 736 to 1,554 s each on 16 vCPUs (AMD EPYC, Intel Xeon).", "HSE06 levels in VASP, 4 runs (96 to 104 atoms): 138 to 254 s each on 16 vCPUs (AMD EPYC).", "r²SCAN optical spectrum in VASP, 4 runs (96 to 104 atoms): 415 to 999 s each on 16 vCPUs (AMD EPYC, Intel Xeon)."]}